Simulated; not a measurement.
{"formula": "PS2", "space_group": "P2_1", "property": "spin–orbit splittings at the band edges", "method": {"name": "r²SCAN with spin–orbit coupling", "program": "dft", "known_error": "In our tests on 11 semiconductors with no atom heavier than tellurium, r²SCAN's split-off energies were typically 5% under the measured ones (in Carrier and Wei, arXiv:cond-mat/0403409), while its gaps are usually too narrow, and its spin splittings have had only one test against measurement (Sakano et al., arXiv:1205.3005)."}, "notes": ["The bands, and so the gap, were made self-consistent with spin–orbit coupling, with no atom moved.", "Coordinates of k are in the reciprocal axes of the conventional cell.", "The remaining notes are on the crystal's structure and ground state.", "The gap in r²SCAN+rVV10 is typically 20 to 30% too narrow, by our tests."], "caution": "The crystal's structure or ground state is in some doubt; see the notes after the results.", "structure": {"cell": {"a": 7.244, "b": 9.96, "c": 7.692, "beta": 105.82}, "sites": [["P", "2a", 0.0923, 0, 0.3913], ["P", "2a", 0.0988, 0.5075, 0.1472], ["P", "2a", 0.2035, 0.2933, 0.9139], ["P", "2a", 0.3877, 0.309, 0.4614], ["S", "2a", -0.0089, 0.7993, 0.352], ["S", "2a", 0.0223, 0.3011, 0.0986], ["S", "2a", 0.2625, 0.9768, 0.6641], ["S", "2a", 0.2815, 0.4998, 0.9665], ["S", "2a", 0.2848, 0.509, 0.4173], ["S", "2a", 0.2951, 0.0108, 0.2334], ["S", "2a", 0.4069, 0.7947, 0.6918], ["S", "2a", 0.4451, 0.831, 0.2643]], "relaxed_in": "r²SCAN+rVV10", "starting_structure": "a guess, made by putting other elements into another crystal's structure, and relaxing or resizing it with learned potentials"}, "values": {"r²SCAN_gap_without_the_coupling_eV": 1.69, "r²SCAN_gap_with_the_coupling_eV": 1.69, "valence_top_at": "near k = (0.13, 0, −0.08)", "conduction_bottom_at": "Γ", "valence_spin_splitting_meV": 5, "conduction_spin_splitting_meV": 0, "conduction_spin_splitting_coefficient_α_eV_Å": "under 0.05"}, "ground_state": {"method": "r²SCAN+rVV10", "program": "dft", "energy_above_hull_meV_per_atom": 98, "magnetic_order": "none"}, "notes_on_the_results": {"notes": ["Without the coupling, neither edge is a threefold level that lies clear of the other bands, so no split-off energy is given.", "Spins at the valence edge: the band's two branches lie 5.1 meV apart. The edge lies 0.116 Å⁻¹ from Γ, where time reversal makes them meet, and 8.3 meV higher than the band there. That is more than the splitting, so the edge has been moved by something else, and no linear coefficient describes it.", "Spins at the conduction edge: the band's two branches lie within 1 meV of each other. Near Γ they have no splitting that is linear in k, or one with a coefficient under 0.05 eV Å. The fit gives about 0.010, which is too small to be resolved here.", "The remaining notes are on the crystal's structure and ground state.", "Learned potentials relaxed some other structures of this formula and put them higher, and DFT didn't calculate them, so one may still be lower."]}, "run_times": {"this_property": ["r²SCAN single point (24 atoms, 20 k-points): 20 s on 4 vCPUs (Intel Xeon).", "r²SCAN single point (24 atoms, 72 k-points): 8 s on 16 vCPUs (AMD EPYC).", "r²SCAN single point with band energies, 2 runs (24 atoms, 20 k-points): 12 s (bands at 15 k-points) and 16 s (bands at 64 k-points) on 16 vCPUs.", "r²SCAN+SOC single point with band energies (24 atoms, 20 k-points, with a search for the band edges over many further k-points): 1.7 min on 16 vCPUs (AMD EPYC).", "Together these used 38 vCPU-minutes."]}}